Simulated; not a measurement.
{"formula": "TaPd15Sn4", "space_group": "P4/mmm", "property": "orbital make-up of the electronic states", "method": {"name": "r²SCAN, with Löwdin's projections of the states", "program": "our DFT code", "known_error": "In our tests on 61 crystals, our DFT code and VASP agreed within 0.05 eV on a centre and 1 point on a share nine times in ten, but another choice of orbitals often changes a share by 10 to 60% of itself, and typically moves a centre by 0.1 eV, or by 0.3 for an early metal's d and 0.7 for a metal's p."}, "notes": ["Our DFT code projects the states on free atoms' orbitals, made orthogonal by Löwdin's method, and our own script averages over energy, so counts and shares are approximate.", "A shell's centre is the mean energy of the middle 80% of its filled states, over all its element's atoms, and its marks are the means around their 10% and 90% points. Its count includes its share of the bonds, so a formally empty shell has one too.", "Energies are from the Fermi level, and states are counted down to −12 eV, or −17 for Ta 5d, Sn 5s and Sn 5p. A shell may have gaps between its marks, so its centre is a mean and needn't be a level. Weight in a distant band can pull a mark far out, and the centre too.", "Densities of states are of both spins, and are converged to about 5%, except beside narrow peaks and in dips. Those at the Fermi level are averaged over about 0.1 eV, so beside a steep edge they take in its tail.", "The rest of the states lies in shells that aren't named, such as most elements' outer s, or in no orbital, as between the atoms. Most metals' empty p shells aren't projected on, so their neighbours' counts and shares take in part of that weight.", "These states are calculated without spin–orbit coupling, which would split Sn 5p and Ta 5d."], "values": {"filled_shells": {"Ta 5d": {"electrons_per_atom": 3.6, "centre_eV": -3.85, "lower_mark_eV": -5.9, "upper_mark_eV": -1.2}, "Pd 4d": {"electrons_per_atom": 9.3, "centre_eV": -3.28, "lower_mark_eV": -5.3, "upper_mark_eV": -1.4}, "Sn 5s": {"electrons_per_atom": 1.4, "centre_eV": -7.94, "lower_mark_eV": -9.9, "upper_mark_eV": -1.4}, "Sn 5p": {"electrons_per_atom": 2.4, "centre_eV": -4.52, "lower_mark_eV": -6.2, "upper_mark_eV": -1.5}}, "states_at_the_fermi_level_per_eV_per_atom": 0.14, "mean_states_per_eV_per_atom_in_ranges_from_the_fermi_level": {"−1.5 to 0 eV": 0.59, "−0.3 to 0 eV": 0.11, "0 to 0.3 eV": 0.24, "0 to 1.5 eV": 0.52}, "shares_at_the_fermi_level_percent": {"Pd 4d": 51, "Sn 5p": 32, "Ta 5d": 7, "Sn 5s": 1, "the rest": 10}, "states_at_the_fermi_level_per_eV_per_atom_of_its_element": {"Ta 5d": 0.19, "Pd 4d": 0.096, "Sn 5s": 0.004, "Sn 5p": 0.22}}, "structure": {"cell": {"a": 3.984, "c": 19.977}, "sites": [["Ta", "1a", 0, 0, 0], ["Pd", "1c", 0.5, 0.5, 0], ["Pd", "2e", 0, 0.5, 0.5], ["Pd", "2h", 0.5, 0.5, 0.1959], ["Pd", "2h", 0.5, 0.5, 0.3987], ["Pd", "4i", 0, 0.5, 0.0941], ["Pd", "4i", 0, 0.5, 0.2984], ["Sn", "2g", 0, 0, 0.2014], ["Sn", "2g", 0, 0, 0.4004]], "relaxed_in": "r²SCAN", "starting_structure": "a calculated one from the Alexandria database"}, "ground_state": {"method": "r²SCAN", "program": "our DFT code", "energy_above_hull_meV_per_atom": 0, "magnetic_order": "none"}, "notes_on_the_results": {"notes": ["Within 1.5 eV of the Fermi level the density of states, per eV and atom and averaged over about 0.1 eV, is highest (1.15) at the lower end of that range. Within 1.5 eV of the Fermi level it is lowest (0.11) at −0.15 eV."]}, "run_times": {"this_property": ["Our DFT code, r²SCAN single point with density of states (20 atoms, 243 k-points, 1,156-point k-mesh for the density of states): 77 s on 16 vCPUs (Intel Xeon)."]}}